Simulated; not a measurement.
{"series": "Capture at the (0/-1) level of Al_Ga in β-Ga₂O₃, alone and with a neighbouring defect", "what_changes": "the neighbour", "about": "These values are gathered from the members' own records, and the series may have further members that aren't given here. A pair of members is compared in the methods that have both. The methods disagree on it if two put it in opposite orders, each by more than any stated margin, and it's otherwise too close to tell if one is within that margin. Signs are counted likewise. A percentage is null where the mean size is within the margin. Agreement between methods doesn't show that they're right.", "quantities": [{"quantity": "the level above the valence band, in eV", "methods_and_checks": ["DFT, in supercells of 120 to 224 sites, with the screened hybrid HSE06, r²SCAN with 1/ε∞ of exact exchange (DD-r²SCAN), the middle-range hybrid HISS and plain r²SCAN. Each has its own band edges and its own curves, along the line between the two charges' minima. A small v is a vacancy. HSE06's levels passed their lab check, missing 55 measured ones, mostly in Si, Ge and GaN, by 0.13 eV on average (10% of the gap), while HISS's and r²SCAN's failed it. HSE06's differences within a host missed by 0.14 eV, nearly their own mean size, its only three in oxides were about 0.4 eV too shallow, and no gate oxide or silicon nitride was checked."], "members": [{"member": "Al_Ga–Li_Ga", "note": "It lies on site 1 of Ga's 2 kinds (4 O at a mean 1.84 Å in the crystal) and site 2 of Ga's 2 kinds (6 O at a mean 2.00 Å in the crystal). Its own record has further notes.", "HSE06": 1.39, "DD-r²SCAN": 2.18, "r²SCAN": 0.64}, {"member": "Al_Ga–Be_Ga", "note": "It lies on site 1 of Ga's 2 kinds (4 O at a mean 1.84 Å in the crystal) and site 2 of Ga's 2 kinds (6 O at a mean 2.00 Å in the crystal). Its own record has further notes.", "HSE06": 1.22, "DD-r²SCAN": 2.06, "HISS": 1.89}, {"member": "Al_Ga–C_O", "note": "It lies on site 2 of Ga's 2 kinds (6 O at a mean 2.00 Å in the crystal) and site 3 of O's 3 kinds (3 Ga at a mean 1.87 Å in the crystal). Its own record has further notes.", "HSE06": 3.76, "DD-r²SCAN": 4.26, "HISS": 4.34, "r²SCAN": 2.69}, {"member": "Al_Ga–O_i", "note": "It lies on site 2 of Ga's 2 kinds (6 O at a mean 2.00 Å in the crystal). -1 is never the stable charge. Its own record has further notes.", "HSE06": 3.53, "DD-r²SCAN": 4.13, "HISS": 4.34, "r²SCAN": 2.36}, {"member": "Al_Ga–Mg_Ga", "note": "It lies on site 2 of Ga's 2 kinds (6 O at a mean 2.00 Å in the crystal) and site 2 of Ga's 2 kinds (6 O at a mean 2.00 Å in the crystal).", "DD-r²SCAN": 1.63, "HISS": 1.46, "r²SCAN": 0.25}, {"member": "Al_Ga–Ca_Ga", "note": "It lies on site 2 of Ga's 2 kinds (6 O at a mean 2.00 Å in the crystal) and site 2 of Ga's 2 kinds (6 O at a mean 2.00 Å in the crystal).", "HSE06": 0.81, "DD-r²SCAN": 1.6, "HISS": 1.42, "r²SCAN": 0.21}, {"member": "Al_Ga–Fe_Ga", "note": "It lies on site 2 of Ga's 2 kinds (6 O at a mean 2.00 Å in the crystal) and site 2 of Ga's 2 kinds (6 O at a mean 2.00 Å in the crystal). It's outside the gap in r²SCAN.", "HSE06": 3.73, "DD-r²SCAN": 4.54, "HISS": 4.05, "r²SCAN": 3.15}, {"member": "Al_Ga–Zn_Ga", "note": "It lies on site 1 of Ga's 2 kinds (4 O at a mean 1.84 Å in the crystal) and site 2 of Ga's 2 kinds (6 O at a mean 2.00 Å in the crystal). Its own record has further notes.", "HSE06": 1.0, "DD-r²SCAN": 1.75, "HISS": 1.55}]}, {"quantity": "the mean of the two charges' relaxation energies, in eV", "methods_and_checks": ["DFT, in supercells of 120 to 224 sites, with the screened hybrid HSE06, r²SCAN with 1/ε∞ of exact exchange (DD-r²SCAN), the middle-range hybrid HISS and plain r²SCAN. Each has its own band edges and its own curves, along the line between the two charges' minima. A small v is a vacancy. These missed their lab check: 20 in HSE06, mostly in GaN, were too large by 0.17 eV on average (53% of their mean), as an offset and not a factor, though changes within a host were good to 28%."], "members": [{"member": "Al_Ga–Li_Ga", "note": "It lies on site 1 of Ga's 2 kinds (4 O at a mean 1.84 Å in the crystal) and site 2 of Ga's 2 kinds (6 O at a mean 2.00 Å in the crystal). Its own record has further notes.", "HSE06": 1.14, "DD-r²SCAN": 1.37, "HISS": 1.44}, {"member": "Al_Ga–Be_Ga", "note": "It lies on site 1 of Ga's 2 kinds (4 O at a mean 1.84 Å in the crystal) and site 2 of Ga's 2 kinds (6 O at a mean 2.00 Å in the crystal). Its own record has further notes. r²SCAN's rests on an extended curve.", "HSE06": 1.38, "DD-r²SCAN": 1.66, "HISS": 1.77}, {"member": "Al_Ga–C_O", "note": "It lies on site 2 of Ga's 2 kinds (6 O at a mean 2.00 Å in the crystal) and site 3 of O's 3 kinds (3 Ga at a mean 1.87 Å in the crystal). Its own record has further notes. HSE06's, DD-r²SCAN's, HISS's and r²SCAN's rest on an extended curve."}, {"member": "Al_Ga–O_i", "note": "It lies on site 2 of Ga's 2 kinds (6 O at a mean 2.00 Å in the crystal). -1 is never the stable charge. Its own record has further notes. HSE06's, DD-r²SCAN's, HISS's and r²SCAN's rest on an extended curve.", "DD-r²SCAN": 4.09}, {"member": "Al_Ga–Mg_Ga", "note": "It lies on site 2 of Ga's 2 kinds (6 O at a mean 2.00 Å in the crystal) and site 2 of Ga's 2 kinds (6 O at a mean 2.00 Å in the crystal). HSE06's and r²SCAN's rest on an extended curve.", "HSE06": 1.11, "DD-r²SCAN": 1.34, "HISS": 1.45, "r²SCAN": 0.43}, {"member": "Al_Ga–Ca_Ga", "note": "It lies on site 2 of Ga's 2 kinds (6 O at a mean 2.00 Å in the crystal) and site 2 of Ga's 2 kinds (6 O at a mean 2.00 Å in the crystal). HSE06's and r²SCAN's rest on an extended curve.", "HSE06": 1.12, "DD-r²SCAN": 1.33, "HISS": 1.42}, {"member": "Al_Ga–Fe_Ga", "note": "It lies on site 2 of Ga's 2 kinds (6 O at a mean 2.00 Å in the crystal) and site 2 of Ga's 2 kinds (6 O at a mean 2.00 Å in the crystal). r²SCAN's rests on an extended curve.", "HSE06": 0.96, "HISS": 1.06, "r²SCAN": 0.72}, {"member": "Al_Ga–Zn_Ga", "note": "It lies on site 1 of Ga's 2 kinds (4 O at a mean 1.84 Å in the crystal) and site 2 of Ga's 2 kinds (6 O at a mean 2.00 Å in the crystal). Its own record has further notes. r²SCAN's rests on an extended curve.", "HSE06": 1.09, "DD-r²SCAN": 1.3, "HISS": 1.38, "r²SCAN": 0.5}]}, {"quantity": "the classical barrier to capturing an electron, in eV, where the level is in the gap and the curves give one under 2.5", "methods_and_checks": ["DFT, in supercells of 120 to 224 sites, with the screened hybrid HSE06, r²SCAN with 1/ε∞ of exact exchange (DD-r²SCAN), the middle-range hybrid HISS and plain r²SCAN. Each has its own band edges and its own curves, along the line between the two charges' minima. A small v is a vacancy. These missed their lab check: half of 16 in HSE06 were 0.12 to 2.3 eV where the measured activation energy is under 0.09, so a high one doesn't show that the real capture is slow."], "members": [{"member": "Al_Ga–Li_Ga", "note": "It lies on site 1 of Ga's 2 kinds (4 O at a mean 1.84 Å in the crystal) and site 2 of Ga's 2 kinds (6 O at a mean 2.00 Å in the crystal). Its own record has further notes. HSE06's, DD-r²SCAN's, HISS's and r²SCAN's rest on an extended curve."}, {"member": "Al_Ga–Be_Ga", "note": "It lies on site 1 of Ga's 2 kinds (4 O at a mean 1.84 Å in the crystal) and site 2 of Ga's 2 kinds (6 O at a mean 2.00 Å in the crystal). Its own record has further notes."}, {"member": "Al_Ga–C_O", "note": "It lies on site 2 of Ga's 2 kinds (6 O at a mean 2.00 Å in the crystal) and site 3 of O's 3 kinds (3 Ga at a mean 1.87 Å in the crystal). Its own record has further notes. HSE06's rests on an extended curve."}, {"member": "Al_Ga–O_i", "note": "It lies on site 2 of Ga's 2 kinds (6 O at a mean 2.00 Å in the crystal). -1 is never the stable charge. Its own record has further notes. HSE06's and r²SCAN's rest on an extended curve.", "DD-r²SCAN": 0.71, "HISS": 0.94}, {"member": "Al_Ga–Mg_Ga", "note": "It lies on site 2 of Ga's 2 kinds (6 O at a mean 2.00 Å in the crystal) and site 2 of Ga's 2 kinds (6 O at a mean 2.00 Å in the crystal). r²SCAN's rests on an extended curve."}, {"member": "Al_Ga–Ca_Ga", "note": "It lies on site 2 of Ga's 2 kinds (6 O at a mean 2.00 Å in the crystal) and site 2 of Ga's 2 kinds (6 O at a mean 2.00 Å in the crystal). r²SCAN's rests on an extended curve."}, {"member": "Al_Ga–Fe_Ga", "note": "It lies on site 2 of Ga's 2 kinds (6 O at a mean 2.00 Å in the crystal) and site 2 of Ga's 2 kinds (6 O at a mean 2.00 Å in the crystal).", "HSE06": 0.06, "DD-r²SCAN": 0.0, "HISS": 0.02}, {"member": "Al_Ga–Zn_Ga", "note": "It lies on site 1 of Ga's 2 kinds (4 O at a mean 1.84 Å in the crystal) and site 2 of Ga's 2 kinds (6 O at a mean 2.00 Å in the crystal). Its own record has further notes."}]}, {"quantity": "the classical barrier to capturing a hole, in eV, where the level is in the gap and the curves give one under 2.5", "methods_and_checks": ["DFT, in supercells of 120 to 224 sites, with the screened hybrid HSE06, r²SCAN with 1/ε∞ of exact exchange (DD-r²SCAN), the middle-range hybrid HISS and plain r²SCAN. Each has its own band edges and its own curves, along the line between the two charges' minima. A small v is a vacancy. These missed their lab check: half of 16 in HSE06 were 0.12 to 2.3 eV where the measured activation energy is under 0.09, so a high one doesn't show that the real capture is slow."], "members": [{"member": "Al_Ga–Li_Ga", "note": "It lies on site 1 of Ga's 2 kinds (4 O at a mean 1.84 Å in the crystal) and site 2 of Ga's 2 kinds (6 O at a mean 2.00 Å in the crystal). Its own record has further notes. HSE06's, DD-r²SCAN's, HISS's and r²SCAN's rest on an extended curve.", "HSE06": 0.07, "HISS": 0.09, "r²SCAN": 0.0}, {"member": "Al_Ga–Be_Ga", "note": "It lies on site 1 of Ga's 2 kinds (4 O at a mean 1.84 Å in the crystal) and site 2 of Ga's 2 kinds (6 O at a mean 2.00 Å in the crystal). Its own record has further notes. HSE06's, DD-r²SCAN's, HISS's and r²SCAN's rest on an extended curve.", "HSE06": 0.0, "DD-r²SCAN": 0.03, "HISS": 0.01, "r²SCAN": 0.03}, {"member": "Al_Ga–C_O", "note": "It lies on site 2 of Ga's 2 kinds (6 O at a mean 2.00 Å in the crystal) and site 3 of O's 3 kinds (3 Ga at a mean 1.87 Å in the crystal). Its own record has further notes. HSE06's is not found, as the level stops moving."}, {"member": "Al_Ga–O_i", "note": "It lies on site 2 of Ga's 2 kinds (6 O at a mean 2.00 Å in the crystal). -1 is never the stable charge. Its own record has further notes.", "HISS": 0.38, "r²SCAN": 0.03}, {"member": "Al_Ga–Mg_Ga", "note": "It lies on site 2 of Ga's 2 kinds (6 O at a mean 2.00 Å in the crystal) and site 2 of Ga's 2 kinds (6 O at a mean 2.00 Å in the crystal). HSE06's, DD-r²SCAN's, HISS's and r²SCAN's rest on an extended curve.", "HSE06": 0.0, "DD-r²SCAN": 0.03, "HISS": 0.0, "r²SCAN": 0.01}, {"member": "Al_Ga–Ca_Ga", "note": "It lies on site 2 of Ga's 2 kinds (6 O at a mean 2.00 Å in the crystal) and site 2 of Ga's 2 kinds (6 O at a mean 2.00 Å in the crystal). HSE06's, DD-r²SCAN's, HISS's and r²SCAN's rest on an extended curve.", "HSE06": 0.0, "DD-r²SCAN": 0.03, "HISS": 0.0, "r²SCAN": 0.02}, {"member": "Al_Ga–Fe_Ga", "note": "It lies on site 2 of Ga's 2 kinds (6 O at a mean 2.00 Å in the crystal) and site 2 of Ga's 2 kinds (6 O at a mean 2.00 Å in the crystal)."}, {"member": "Al_Ga–Zn_Ga", "note": "It lies on site 1 of Ga's 2 kinds (4 O at a mean 1.84 Å in the crystal) and site 2 of Ga's 2 kinds (6 O at a mean 2.00 Å in the crystal). Its own record has further notes. HSE06's, DD-r²SCAN's, HISS's and r²SCAN's rest on an extended curve.", "HSE06": 0.0, "DD-r²SCAN": 0.07, "HISS": 0.02, "r²SCAN": 0.0}]}]}